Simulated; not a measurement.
{"formula": "Na2CaZrO4", "space_group": "P2/m", "property": "refractive index and optical absorption", "method": {"name": "r²SCAN by independent particles, moved to HSE06's gap, without excitons, local fields, phonons or spin–orbit coupling", "program": "dft", "known_error": "In our tests on 54 crystals with direct gaps over 1.2 eV, it missed the refractive index measured below the gap by 3% on average, while Abbe numbers were about a quarter too high, and absorption near the edge was often only half the measured."}, "notes": ["The remaining notes are on the crystal's structure and ground state.", "The gap in r²SCAN is typically 20 to 30% too narrow, by our tests."], "caution": "Some of these results are doubtful; see the notes after them.", "structure": {"cell": {"a": 5.784, "b": 3.283, "c": 5.773, "beta": 109.55}, "sites": [["Na", "1a", 0, 0, 0], ["Na", "1e", 0.5, 0.5, 0], ["Ca", "1f", 0, 0.5, 0.5], ["Zr", "1g", 0.5, 0, 0.5], ["O", "2m", 0.2693, 0, 0.7095], ["O", "2n", 0.2843, 0.5, 0.2898]], "relaxed_in": "r²SCAN", "starting_structure": "a calculated one from the Alexandria database"}, "values": {"refractive_index_at_long_wavelengths": 1.83, "electronic_permittivity": 3.34, "refractive_index_at_589_nm": 1.86, "refractive_index_at_589_nm_by_polarisation": {"at 40° from c": 1.78, "along b": 1.87, "at 20° from a": 1.92}, "birefringence_at_long_wavelengths": 0.127, "birefringence_at_589_nm": 0.138, "abbe_number": 38, "onset_of_direct_absorption_at_1_per_μm_eV": 5.89, "onset_above_band_gap_eV": 0.79, "onset_of_direct_absorption_at_10_per_μm_eV": 6.2, "direct_absorption_at_589_nm_per_μm": 0, "efficiency_of_an_ideal_solar_cell_0.5_μm_thick_by_direct_absorption_percent": 0.0}, "ground_state": {"method": "r²SCAN", "program": "dft", "energy_above_hull_meV_per_atom": 33, "magnetic_order": "none"}, "notes_on_the_results": {"notes": ["Every transition is moved up by 1.07 eV, which makes the least direct gap 5.10 eV, as in HSE06. That is also its band gap.", "The transition across r²SCAN's least direct gap, at Γ, is forbidden or nearly so: its Kane energy 2|p|²/m is under 0.01 eV. The first transition at that point whose mean Kane energy is 1 eV or more lies 1.06 eV higher.", "Direct absorption that is under 1 per μm, but can still matter in a thick piece, begins at the least direct gap of 5.10 eV.", "Some polarisation reaches 1 per μm at 5.40 eV, but from 5.47 to 5.63 eV none does, and only at 5.97 eV do they all. The first polarisation lies at 37° from c and the last at 26° from c, 63° apart. In between, the strongest absorption falls back to 0.89 per μm, at 5.56 eV.", "Up to 12 eV, the mean ε₂, smoothed by 0.1 eV, has peaks of 5.1 at 7.0 eV and 4.3 at 9.0 eV.", "A weaker band lies below the main absorption, and the onset at 1 per μm may be either's.", "The onsets share the error of HSE06's gap. In our tests on crystals other than halides to which it gave 4 to 6 eV, HSE06 missed 14 measured band gaps by 0.4 eV on average, nearly always too narrow, and 28 edges of absorption by as much, either way."]}, "run_times": {"this_property": ["HSE06 single point with band energies (8 atoms, 54 k-points, bands at 7 k-points): 8 s on 16 vCPUs (Intel Xeon).", "r²SCAN single point with independent-particle optics (8 atoms, 144 k-points, 72-point k-mesh for the optics, 66 bands, k·p interpolation between the k-points): 40 s on 4 vCPUs (Intel Xeon).", "r²SCAN single point with independent-particle optics (8 atoms, 144 k-points, 1 k-point for the optics, 25 empty bands): 16 s on 4 vCPUs (Intel Xeon).", "Together these used 5.9 vCPU-minutes."]}}